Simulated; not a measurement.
{"series": "The ions of Fe(OAc)ₙ, in the gas", "what_changes": "the number of OAc ligands, n", "about": "These values are gathered from the members' own records, and the series may have further members that aren't given here. A pair of members is compared in the methods that have both. The methods disagree on it if two put it in opposite orders, each by more than any stated margin, and it's otherwise too close to tell if one is within that margin. Signs are counted likewise. A percentage is null where the mean size is within the margin. Agreement between methods doesn't show that they're right.", "quantities": [{"quantity": "the vertical ionisation energy, in eV", "methods_and_checks": ["Single points in PySCF, in a triple-zeta basis with diffuse functions (quadruple zeta for CCSD(T)), on ωB97X-D3(BJ) structures, with a shared spin–orbit shift and, unless the value is vertical, zero-point energy. A member may never have been made. The check that follows covers only the members that are marked as within it. On 24 measured vertical ionisation energies of transition metals' compounds (d⁰ and d¹⁰ halides and oxides, metallocenes and two carbonyls), ωB97M-V is off by a mean of 0.22 eV (2.3%), which passes the limit of 5% that was set beforehand, as do its trends."], "members": [{"member": "Fe(OAc)2", "ωB97M-V": 8.81, "PBE0-D3(BJ)": 8.48, "r²SCAN-D4": 7.93, "B2GP-PLYP-D3(BJ)": 8.84}, {"member": "Fe(OAc)3", "note": "In the reference determinant of B2GP-PLYP-D3(BJ), Fe(OAc)3⁺ at the neutral's structure is a mixture of spins (⟨S²⟩ is 6.89, against 6.00 for a pure quintet), which makes B2GP-PLYP-D3(BJ) less sure.", "ωB97M-V": 10.13, "PBE0-D3(BJ)": 9.62, "r²SCAN-D4": 8.88, "B2GP-PLYP-D3(BJ)": 10.56}], "agreement": {"margin": 0.05, "all methods": {"on_each_member's_sign": {"agree": 2, "disagree": 0}, "on_each_pair's_order": {"agree": 1, "disagree": 0}}, "PBE0-D3(BJ) against ωB97M-V": {"on_each_member's_sign": {"agree": 2, "disagree": 0}, "on_each_pair's_order": {"agree": 1, "disagree": 0}, "mean_difference": -0.42, "mean_absolute_difference_as_percent_of_the_mean_size": 4.4, "mean_absolute_difference_in_changes_between_members_as_percent_of_their_mean_size": 13.6}, "r²SCAN-D4 against ωB97M-V": {"on_each_member's_sign": {"agree": 2, "disagree": 0}, "on_each_pair's_order": {"agree": 1, "disagree": 0}, "mean_difference": -1.07, "mean_absolute_difference_as_percent_of_the_mean_size": 11.2, "mean_absolute_difference_in_changes_between_members_as_percent_of_their_mean_size": 28.0}, "B2GP-PLYP-D3(BJ) against ωB97M-V": {"on_each_member's_sign": {"agree": 2, "disagree": 0}, "on_each_pair's_order": {"agree": 1, "disagree": 0}, "mean_difference": 0.23, "mean_absolute_difference_as_percent_of_the_mean_size": 2.4, "mean_absolute_difference_in_changes_between_members_as_percent_of_their_mean_size": 30.3}}}, {"quantity": "the adiabatic ionisation energy, in eV", "methods_and_checks": ["Single points in PySCF, in a triple-zeta basis with diffuse functions (quadruple zeta for CCSD(T)), on ωB97X-D3(BJ) structures, with a shared spin–orbit shift and, unless the value is vertical, zero-point energy. A member may never have been made. Each ion has the lowest form that any start reached. Other isomers weren't searched for, and may lie lower. The check that follows covers only the members that are marked as within it. On 23 measured adiabatic ionisation energies of transition metals' compounds (small oxides, carbonyls, Cp compounds and three monofluorides), ωB97M-V is off by a mean of 0.22 eV (2.9%), which passes the limit of 5% that was set beforehand, as do its trends."], "members": [{"member": "Fe(OAc)2", "ωB97M-V": 8.29, "PBE0-D3(BJ)": 7.98, "r²SCAN-D4": 7.48, "B2GP-PLYP-D3(BJ)": 8.31}, {"member": "Fe(OAc)3", "note": "In the reference determinant of B2GP-PLYP-D3(BJ), Fe(OAc)3⁺ is a mixture of spins (⟨S²⟩ is 2.27, against 2.00 for a pure triplet), which makes B2GP-PLYP-D3(BJ) less sure.", "ωB97M-V": 9.37, "PBE0-D3(BJ)": 9.12, "r²SCAN-D4": 8.26, "B2GP-PLYP-D3(BJ)": 9.21}], "agreement": {"margin": 0.05, "all methods": {"on_each_member's_sign": {"agree": 2, "disagree": 0}, "on_each_pair's_order": {"agree": 1, "disagree": 0}}, "PBE0-D3(BJ) against ωB97M-V": {"on_each_member's_sign": {"agree": 2, "disagree": 0}, "on_each_pair's_order": {"agree": 1, "disagree": 0}, "mean_difference": -0.28, "mean_absolute_difference_as_percent_of_the_mean_size": 3.2, "mean_absolute_difference_in_changes_between_members_as_percent_of_their_mean_size": 5.6}, "r²SCAN-D4 against ωB97M-V": {"on_each_member's_sign": {"agree": 2, "disagree": 0}, "on_each_pair's_order": {"agree": 1, "disagree": 0}, "mean_difference": -0.96, "mean_absolute_difference_as_percent_of_the_mean_size": 10.9, "mean_absolute_difference_in_changes_between_members_as_percent_of_their_mean_size": 27.8}, "B2GP-PLYP-D3(BJ) against ωB97M-V": {"on_each_member's_sign": {"agree": 2, "disagree": 0}, "on_each_pair's_order": {"agree": 1, "disagree": 0}, "mean_difference": -0.07, "mean_absolute_difference_as_percent_of_the_mean_size": 1.0, "mean_absolute_difference_in_changes_between_members_as_percent_of_their_mean_size": 16.7}}}, {"quantity": "the adiabatic electron affinity, in eV", "methods_and_checks": ["Single points in PySCF, in a triple-zeta basis with diffuse functions (quadruple zeta for CCSD(T)), on ωB97X-D3(BJ) structures, with a shared spin–orbit shift and, unless the value is vertical, zero-point energy. A member may never have been made. Each ion has the lowest form that any start reached. Other isomers weren't searched for, and may lie lower. The check that follows covers only the members that are marked as within it. On 36 measured adiabatic electron affinities of transition metals' compounds (mostly oxides and carbonyls, with only two halides), ωB97M-V is off by a mean of 0.20 eV (9.8%), which passes the limit of 12% that was set beforehand, as do its trends."], "members": [{"member": "Fe(OAc)2", "note": "Fe(OAc)2⁻ has 2 stretched or broken Fe–O bonds (3.28, 3.31 Å). So this value isn't comparable with an intact ion's. In the reference determinant of B2GP-PLYP-D3(BJ), Fe(OAc)2⁻ is a mixture of spins (⟨S²⟩ is 4.25, against 3.75 for a pure quartet), which makes B2GP-PLYP-D3(BJ) less sure.", "ωB97M-V": 0.9, "PBE0-D3(BJ)": 0.79, "r²SCAN-D4": 0.98, "B2GP-PLYP-D3(BJ)": 0.7}, {"member": "Fe(OAc)3", "ωB97M-V": 2.62, "PBE0-D3(BJ)": 2.41, "r²SCAN-D4": 1.94, "B2GP-PLYP-D3(BJ)": 2.66}], "agreement": {"margin": 0.05, "all methods": {"on_each_member's_sign": {"agree": 2, "disagree": 0}, "on_each_pair's_order": {"agree": 1, "disagree": 0}}, "PBE0-D3(BJ) against ωB97M-V": {"on_each_member's_sign": {"agree": 2, "disagree": 0}, "on_each_pair's_order": {"agree": 1, "disagree": 0}, "mean_difference": -0.16, "mean_absolute_difference_as_percent_of_the_mean_size": 9.1, "mean_absolute_difference_in_changes_between_members_as_percent_of_their_mean_size": 5.8}, "r²SCAN-D4 against ωB97M-V": {"on_each_member's_sign": {"agree": 2, "disagree": 0}, "on_each_pair's_order": {"agree": 1, "disagree": 0}, "mean_difference": -0.3, "mean_absolute_difference_as_percent_of_the_mean_size": 21.6, "mean_absolute_difference_in_changes_between_members_as_percent_of_their_mean_size": 44.2}, "B2GP-PLYP-D3(BJ) against ωB97M-V": {"on_each_member's_sign": {"agree": 2, "disagree": 0}, "on_each_pair's_order": {"agree": 1, "disagree": 0}, "mean_difference": -0.08, "mean_absolute_difference_as_percent_of_the_mean_size": 6.8, "mean_absolute_difference_in_changes_between_members_as_percent_of_their_mean_size": 14.0}}}, {"quantity": "the peak of the total cross section for ionisation by electrons, in Å²", "methods_and_checks": ["The binary-encounter-Bethe (BEB) model, on PySCF's Hartree–Fock orbitals with its threshold moved to DFT's ionisation energy, or on G₀W₀'s levels from ωB97X-D3(BJ). Both have core potentials beyond Ne. On 1 measured peak cross section of a transition metal's compound, BEB on Hartree–Fock's levels is off by 0.30 Å² (2.0%), but that is too few to judge."], "members": [{"member": "Fe(OAc)2", "BEB on Hartree–Fock's levels": 15.9, "BEB on G₀W₀'s levels": 18.8}, {"member": "Fe(OAc)3", "BEB on Hartree–Fock's levels": 22.3, "BEB on G₀W₀'s levels": 26.3}], "agreement": {"BEB on G₀W₀'s levels against BEB on Hartree–Fock's levels": {"on_each_member's_sign": {"agree": 2, "disagree": 0}, "on_each_pair's_order": {"agree": 1, "disagree": 0}, "mean_difference": 3.45, "mean_absolute_difference_as_percent_of_the_mean_size": 18.1, "mean_absolute_difference_in_changes_between_members_as_percent_of_their_mean_size": 17.2}}}, {"quantity": "the mean static electronic polarisability, in Å³", "methods_and_checks": ["ωB97M-V without its VV10 term, in PySCF, with all electrons in x2c-TZVPPall and diffuse functions. The polarisability is the electronic part alone, from the dipole in small static fields. The check that follows covers only the members that are marked as within it. On 16 measured polarisabilities (of hydrides, halides, three metallocenes and OsO4), ωB97M-V is off by a mean of 0.31 Å³ (3.6%), which passes the limit of 6% that was set beforehand, as do its trends."], "members": [{"member": "Fe(OAc)2", "ωB97M-V": 12.3}, {"member": "Fe(OAc)3", "ωB97M-V": 18.0}]}]}